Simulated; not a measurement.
{"formula": "GaAlAs2", "space_group": "R3m", "property": "core-level binding energy in X-ray photoemission", "of": {"line": "Al 2p3/2"}, "method": {"name": "HSE06 without the valence electrons' spin–orbit coupling, with a core electron taken out of one atom in a supercell of 48 atoms, and the valence electrons relaxed (ΔSCF)", "program": "dft", "known_error": "In our tests without moments, this calculation in HSE06 missed 25 measured lines of B to Ti by 0.45 eV on average, mostly on the low side."}, "notes": ["The hole leaves the supercell charged. The DFT code adds 0.20 eV for its periodic images, with the electrons' permittivity of 9.7 to 9.9 that it gives in r²SCAN.", "Counted from the valence band's top, an energy tells as much of that top as of the atom's charge, and a spectrum that is counted from the Fermi level would lie higher.", "The energies are the calculation's own, with no measured line to set their scale. In the supercell, the DFT code's search for a lower state of the electrons was off. Satellites, vibrations and surfaces are left out.", "The remaining notes are on the crystal's structure and ground state.", "The gap in r²SCAN is typically 20 to 30% too narrow, by our tests."], "structure": {"cell": {"a": 4.012, "c": 19.652}, "sites": [["Ga", "3a", 0, 0, 0], ["Al", "3a", 0, 0, 0.4995], ["As", "3a", 0, 0, 0.125], ["As", "3a", 0, 0, 0.6247]], "relaxed_in": "r²SCAN", "starting_structure": "a calculated one from the Materials Project"}, "values": {"binding_energy_from_the_valence_band_top_eV": 72.83, "counted_from": "the valence band's top"}, "ground_state": {"method": "r²SCAN", "program": "dft", "energy_above_hull_meV_per_atom": 3, "magnetic_order": "none"}, "notes_on_the_results": {"notes": ["The same calculation in plain r²SCAN gives 74.56 eV. Part of that difference is the core's own, and alike in all of the element's crystals."]}, "run_times": {"this_property": ["HSE06 single point (4 atoms, 96 k-points): 16 s on 16 vCPUs (AMD EPYC).", "r²SCAN DFPT permittivity and Born charges with their ground state (4 atoms, 196 k-points, 1,323-point k-mesh for the density and further k-points of its own for the field's response): 60 s on 4 vCPUs (AMD EPYC).", "pydefect, image-charge correction: 2 s on 4 vCPUs (AMD EPYC).", "HSE06 ΔSCF core-level binding energy from a ground state and a spin-polarised core-hole run (48 atoms, 8 k-points): 26 min on 32 vCPUs (Intel Xeon).", "r²SCAN single point (4 atoms, 96 k-points): 9 s on 4 vCPUs (AMD EPYC).", "r²SCAN ΔSCF core-level binding energy from a ground state and a spin-polarised core-hole run (48 atoms, 8 k-points): 1.9 min on 16 vCPUs (AMD EPYC).", "Together these used 14 vCPU-hours."]}}